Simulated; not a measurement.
{"formula": "Sr2MgMoO6", "space_group": "I4/m", "property": "lattice thermal conductivity", "of": {"temperature_K": 300}, "method": {"name": "the phonons' Boltzmann equation with three-phonon, four-phonon and isotope scattering, and wave-like tunnelling between branches, on forces from r²SCAN", "program": "The DFT code, phono3py 4.13 and FourPhonon 1.3, with our own scripts for the force constants", "known_error": "In our test of r²SCAN near 300 K on 7 crystals with such strongly damped phonons, it was typically a factor of 1.4 from the measured value, and mostly too low. Our tests had no runs at half the displacements."}, "notes": ["The conductivity is a mean over directions, for the perfect lattice as it is at 0 K, whether or not that survives to this temperature.", "The force constants were fitted to the forces in 128 randomly displaced supercells, with Born charges found by perturbation theory with r²SCAN.", "The strongest bonds set the cubic forces' share, which says little of a loosely held atom.", "The carriers' medians are weighted by the heat that each mode carries, and that of the free path needn't be the product of the other two. These medians follow whichever modes still carry the heat, so more scattering can raise them.", "Branches are counted from the lowest at each wavevector.", "The phonons' mesh has 810 wavevectors, and a listed mode's share of the heat is that of all its equivalent wavevectors together. The modes nearest Γ also stand for the longer waves that the mesh misses, so their shares, and those of the lowest frequencies, depend on the mesh. The four-phonon rates are sampled at random, so the lifetime and share of a mode that is scattered mostly that way can be far off.", "Tunnelling between branches is in the conductivity, and is left out of the shares of the heat and of the medians.", "The grains' walls are taken to scatter every phonon. The values by axis within one grain have the bulk crystal's tunnelling.", "An element's sites are numbered in the order in which the structure lists them.", "Wavevectors q are in the reciprocal axes of the conventional cell.", "The remaining notes are on the crystal's structure and ground state.", "A measured crystal that otherwise matches it is reported with a distortion to a lower symmetry, which the calculated one lacks.", "The gap in r²SCAN is typically 20 to 30% too narrow, by our tests."], "caution": "Some of these results are doubtful; see the notes after them.", "structure": {"cell": {"a": 5.559, "c": 7.96}, "sites": [["Sr", "4d", 0, 0.5, 0.25], ["Mg", "2a", 0, 0, 0], ["Mo", "2b", 0, 0, 0.5], ["O", "4e", 0, 0, 0.259], ["O", "8h", 0.2239, 0.2946, 0]], "relaxed_in": "r²SCAN", "starting_structure": "a calculated one from the Materials Project"}, "values": {"conductivity_W_per_m_K": 2.1, "conductivity_by_axis_W_per_m_K": {"a": 2.0, "b": 2.0, "c": 2.3}, "isotopically_pure_conductivity_W_per_m_K": 2.1, "conductivity_in_100_nm_grains_W_per_m_K": 2.0, "conductivity_by_axis_within_one_100_nm_grain_W_per_m_K": {"a": 1.9, "b": 1.9, "c": 2.2}, "frequency_below_which_heat_is_carried_in_100_nm_grains_cm-1": {"50%": 163, "90%": 397}, "percent_of_heat_by_the_lowest_three_branches_in_100_nm_grains": 32, "lattice_thermal_diffusivity_mm2_per_s": 0.78, "isochoric_heat_capacity_MJ_per_m3_K": 2.65, "heat_carriers": {"median_free_path_nm": 1.6, "median_speed_km_per_s": 2.6, "median_lifetime_ps": 0.65, "percent_of_heat_capacity_that_carries_half_the_heat": 10}, "frequency_below_which_heat_is_carried_cm-1": {"50%": 155, "90%": 393}, "percent_of_heat_by_frequency_cm-1": {"0 to 50": 13, "50 to 100": 26, "100 to 150": 9, "150 to 200": 14, "200 to 250": 7, "250 to 300": 3, "300 to 350": 8, "350 to 400": 10, "400 to 450": 4, "450 to 500": 1, "over 500": 5}, "percent_of_heat_by_branch": {"1": 11, "2": 19, "3": 5, "4": 4, "5": 5, "6": 2, "7 to 30": 54}, "modes_that_carry_the_most_heat": [{"branch": 2, "at": "q = (1/9, 0, 0)", "equivalent_wavevectors": 4, "frequency_cm-1": 26, "speed_km_per_s": 3.8, "lifetime_ps": 20, "percent_of_heat": 5.2}, {"branch": 3, "at": "q = (0, 0, 1/5)", "equivalent_wavevectors": 2, "frequency_cm-1": 56, "speed_km_per_s": 6.2, "lifetime_ps": 3.6, "percent_of_heat": 1.7}, {"branch": 2, "at": "q = (1/9, 1/9, 0)", "equivalent_wavevectors": 4, "frequency_cm-1": 37, "speed_km_per_s": 3.7, "lifetime_ps": 5.3, "percent_of_heat": 1.2}, {"branch": 2, "at": "q = (1/9, 0, 1/5)", "equivalent_wavevectors": 8, "frequency_cm-1": 39, "speed_km_per_s": 3.4, "lifetime_ps": 2.8, "percent_of_heat": 1.2}, {"branch": 2, "at": "q = (1/9, 1/9, 1/5)", "equivalent_wavevectors": 8, "frequency_cm-1": 48, "speed_km_per_s": 3.5, "lifetime_ps": 2.8, "percent_of_heat": 1.1}, {"branch": 1, "at": "q = (1/9, 0, 1/5)", "equivalent_wavevectors": 8, "frequency_cm-1": 37, "speed_km_per_s": 3.2, "lifetime_ps": 2.8, "percent_of_heat": 1.1}, {"branch": 2, "at": "q = (2/9, 0, 0)", "equivalent_wavevectors": 4, "frequency_cm-1": 49, "speed_km_per_s": 3.1, "lifetime_ps": 7.4, "percent_of_heat": 1.0}, {"branch": 2, "at": "q = (2/9, 0, 1/5)", "equivalent_wavevectors": 8, "frequency_cm-1": 55, "speed_km_per_s": 2.9, "lifetime_ps": 3.1, "percent_of_heat": 0.7}], "heat_capacity_weighted_anharmonic_linewidth_percent_of_frequency": 5.4, "cubic_forces_at_classical_thermal_displacements_percent_of_harmonic": 14, "four_phonon_percent_of_heat_carrying_phonons_scattering": 17, "tunnelling_percent_of_conductivity": 25}, "ground_state": {"method": "r²SCAN", "program": "dft", "energy_above_hull_meV_per_atom": 0, "magnetic_order": "none"}, "notes_on_the_results": {"notes": ["Each supercell was also run at half its displacements. The harmonic constants were fitted to the combination of both sets of forces in which the quartic ones cancel.", "The conductivity would be 22% higher without four-phonon scattering, and 3% lower in the relaxation-time approximation.", "Our own correction for the longest sound waves, which phono3py's mesh samples poorly, gives 5% of the conductivity.", "Tunnelling isn't calculated again for the mean values without four-phonon scattering, with one isotope of each element and in grains, but is held at 0.51 W/(m K).", "By the fitted force constants, the lowest optical mode at Γ is 33 cm⁻¹, with 95% of its kinetic energy on O (51% on O1 and 44% on O2); and the lowest mode of the waves that double the cell, at q = (1/2, 1/2, 0), is 36 cm⁻¹, with 75% of its kinetic energy on O (38% on O1 and 37% on O2) and 25% on Sr. Under 40 cm⁻¹ the fit can be off by tens of cm⁻¹, and can hide a weak instability.", "At 300 K its phonons are strongly damped. Heat then also shifts their frequencies, which is left out, and can change the value by a third or more.", "A separate calculation of its harmonic spectrum, by frozen waves, found no imaginary mode at its own wavevectors."]}, "run_times": {"this_property": ["Drawing of randomly displaced supercells: 1 s on 4 vCPUs (AMD EPYC).", "r²SCAN single point, 246 runs: from 7 s (30 atoms, 12 k-points) to 55 s (50 atoms, 6 k-points) on 4 vCPUs, summing to 83 min.", "r²SCAN single point, 14 runs (50 atoms): from 9 s to 11 s (both of those: 9 k-points) on 16 vCPUs (AMD EPYC), summing to 2.3 min.", "r²SCAN DFPT permittivity and Born charges with their ground state (10 atoms, 5×5×5 k-mesh, further k-points of its own for the field's response): 8 s on 16 vCPUs (AMD EPYC).", "phono3py and FourPhonon, phonon Boltzmann transport with three-phonon scattering and randomly sampled four-phonon processes, after a fit of force constants to given forces (10 atoms, 810 three-phonon q-points): 4.2 min on 16 vCPUs (AMD EPYC).", "Together these used 7.3 vCPU-hours."]}}